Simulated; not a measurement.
{"material": "amorphous As₃₀Ge₂₄Te₂₆Se₂₀", "nominal_atomic_percent": {"As": 30.0, "Ge": 24.0, "Se": 20.0, "Te": 26.0}, "how_its_cells_were_made": "A learned potential (a NEP) cooled 6 melts of about 100 atoms (starting temperature 1200 K) at 0.7 K/ps, under 0.3 GPa, and another, PET-MAD, annealed them. VASP, in r²SCAN+rVV10 without spin, then relaxed each glass's atoms and volume at 0 K. The melts were cooled under a load, which was chosen to bring six trial glasses near their measured densities. So fast a quench leaves more disorder than a real glass has, and the composition may really crystallise or unmix.", "cell": "Number 4 of 6. One cell's values scatter about the glass's.", "atoms_in_the_cell": {"As": 30, "Ge": 24, "Se": 20, "Te": 26}, "structure": {"method": "A learned potential's quench, last relaxed in r²SCAN+rVV10 by our DFT code.", "cubic_cell_side_angstrom": 14.418, "positions_angstrom": {"As": [[0.63, 12.36, 7.81], [6.47, 1.16, 7.56], [14.15, 8.62, 7.89], [7.92, 7.93, 3.64], [3.04, 12.36, 8.53], [11.25, 9.39, 5.48], [13.52, 4.89, 8.12], [2.74, 1.71, 13.12], [11.75, 1.69, 5.46], [8.33, 4.14, 5.78], [1.96, 7.57, 7.65], [10.47, 1.62, 1.75], [10.17, 0.5, 3.94], [6.72, 4.97, 1.7], [9.34, 11.37, 2.62], [12.45, 8.69, 0.37], [7.52, 6.64, 0.01], [14.35, 3.3, 9.81], [13.95, 12.52, 10.03], [2.2, 4.48, 9.71], [13.37, 10.28, 2.07], [1.38, 1.0, 5.14], [5.81, 10.04, 8.88], [1.51, 5.13, 7.42], [6.66, 9.74, 4.74], [11.64, 7.2, 11.05], [12.69, 12.49, 1.19], [9.09, 13.79, 12.57], [13.3, 1.67, 8.22], [12.28, 14.34, 9.6]], "Ge": [[9.91, 3.18, 11.33], [6.49, 2.55, 5.49], [7.15, 4.88, 7.81], [13.56, 6.88, 9.54], [12.97, 7.58, 5.95], [12.41, 3.99, 4.33], [7.1, 12.71, 11.46], [12.25, 9.53, 11.59], [13.39, 2.91, 12.14], [5.58, 6.57, 12.81], [10.07, 9.11, 3.33], [0.35, 13.77, 1.8], [9.67, 10.83, 6.9], [1.8, 8.14, 5.26], [3.28, 5.55, 0.01], [0.8, 0.39, 7.45], [8.02, 1.53, 1.5], [7.96, 6.2, 9.81], [3.51, 12.63, 12.14], [9.85, 2.48, 6.83], [2.53, 10.37, 3.23], [2.82, 13.31, 1.12], [11.29, 12.83, 3.22], [0.72, 2.86, 13.98]], "Se": [[6.29, 3.02, 9.06], [8.28, 1.5, 11.79], [4.34, 5.05, 2.07], [0.21, 13.57, 4.22], [8.26, 11.68, 4.78], [7.07, 3.21, 0.11], [4.41, 4.45, 12.65], [8.21, 4.87, 11.74], [0.03, 9.65, 12.22], [3.72, 7.8, 13.71], [11.12, 7.48, 1.99], [0.02, 6.92, 4.22], [3.63, 8.29, 3.74], [1.07, 10.42, 5.11], [0.96, 5.14, 0.3], [12.18, 0.85, 11.81], [4.35, 11.73, 14.17], [5.89, 7.26, 10.53], [8.78, 0.51, 7.62], [11.48, 4.09, 12.91]], "Te": [[2.97, 1.46, 8.33], [11.74, 11.14, 9.59], [1.29, 13.96, 12.59], [1.24, 6.58, 11.05], [10.68, 3.94, 8.93], [6.41, 10.54, 12.62], [10.55, 9.99, 13.55], [5.15, 0.04, 11.35], [9.86, 7.97, 9.32], [7.58, 13.65, 0.33], [3.81, 1.32, 1.07], [5.29, 6.2, 6.45], [12.05, 11.89, 5.6], [6.45, 0.86, 3.51], [7.43, 8.73, 7.04], [1.29, 10.21, 0.91], [3.17, 10.62, 10.52], [13.99, 1.86, 1.68], [4.09, 12.47, 3.34], [10.38, 4.06, 2.57], [4.11, 10.53, 6.94], [3.68, 14.36, 5.95], [10.98, 5.93, 5.78], [6.91, 8.81, 1.37], [4.22, 3.8, 5.52], [7.36, 12.18, 8.91]]}}, "density": {"method": "The volume that VASP's r²SCAN+rVV10 gave after the learned potential's quench.", "known_error": "It was about 4% under the measured density in 32 chalcogenide glasses and films.", "g_per_cm3": 4.92}, "thermal_conductivity": {"method": "Calculated by the harmonic theory of Allen and Feldman, in r²SCAN+rVV10 without spin, by our plane-wave PAW DFT code. That relaxed the cell's atoms again at its volume, to 0.003 eV/Å, and found its force constants by perturbation theory, at 300 eV and Γ. They were interpolated to 4×4×4 wavevectors, with the long-ranged forces of the Born charges. A mode's diffusivity sums its couplings to the others by the heat flux, and we gave that sum's delta function a Gaussian's standard deviation of 0.38 meV, which is four spacings of the lower half of the modes. The modes have Bose–Einstein statistics, and the structure is frozen at every temperature. Anharmonicity, the long free paths of sound waves, any electrons' heat and a film's interfaces are left out.", "known_error": "It usually reads low, and it failed its check on changes. For about 35 chalcogenide glasses and films at room temperature, it gave a median of about 0.75 of the measured value, and 0.6 to 1.15 for eight in ten. Most bulk selenides read about 0.7, as did Ge₂Sb₂Te₅, the best-measured film, while one laboratory's films and two Te-rich glasses mostly read high. It followed the changes among bulk Ge–Ga–Se glasses, but among like tellurides it did worse than assuming none. Other temperatures are unchecked, and many such glasses soften or crystallise below 600 K.", "at_300_k_w_per_m_k": 0.146, "along_x_y_and_z_at_300_k_w_per_m_k": [0.143, 0.147, 0.15], "by_temperature_w_per_m_k": {"100 K": 0.134, "150 K": 0.141, "200 K": 0.144, "250 K": 0.146, "300 K": 0.146, "400 K": 0.147, "500 K": 0.148, "600 K": 0.148}}, "dielectric_response": {"method": "Perturbation theory in r²SCAN+rVV10 by our DFT code, on one shifted k-point, with the ions' part from the harmonic modes at Γ. One soft mode can dominate that part in a cell.", "known_error": "These weren't checked against measurements, and defect levels in a quenched cell's gap can inflate them. In 99 chalcogenide cells the electronic constant was a median 6% above that of a method in VASP, and the static one 9%. In this cell, the program warned that the k-points may be too few for this response.", "electronic_dielectric_constant": 12.5, "static_dielectric_constant": 21.3, "mean_born_charges_e": {"As": 0.34, "Ge": 2.09, "Se": -1.52, "Te": -1.15}}, "run_times": ["r²SCAN+rVV10 relaxation, perturbation theory with a field and Allen–Feldman sums in our DFT code (100 atoms): 1,027 s on 16 vCPUs (AMD EPYC)."]}